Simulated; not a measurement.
{"property": "adsorption energy beyond DFT", "adsorbate": "NH3", "adsorbate_name": "ammonia", "adsorbate_formula": "H3N", "surface": "bare Al(111)", "series": ["Adsorption of the hydrides of C, N, O and F on bare Al(111), changing the element", "Adsorption of the hydrides of group 15 on bare Al(111), changing the element", "Adsorption of NHx on bare Al(111), changing the number of H", "Adsorption of NH3 on the close-packed faces of bare metals, changing the metal"], "definition": "The energy of the slab with one adsorbate, less those of the relaxed clean slab and the free adsorbate, so that a negative one means binding. It has no zero-point, thermal or spin–orbit term.", "slab": "The slab was cut from the bulk crystal, with 4 atomic layers. The lowest 2 are held at the bulk's places. Its cell has 64 Al, and one adsorbate on one side, which is 0.91 per nm².", "structures": "A value beyond DFT is from single points on r²SCAN+rVV10's lattice and structures, and not at its own minimum. The structure with the adsorbate is the lowest found in which it stays whole, from poses that learned potentials proposed. Its N is bonded to 1 Al of the surface.", "methods": {"RPA": "Exact exchange and the RPA's correlation on PBEsol's orbitals, with PAW, cutoffs of 570 eV for the orbitals and 200 eV for the response, and the DFT code's own corrections for that cutoff and for the mesh. It takes the whole slab, without spin, in a cell 22 Å high, with a shifted 2×2 mesh, and the free adsorbate in a box. The slab has Fermi–Dirac smearing of 0.1 eV.", "the functionals": "Plane-wave PAW DFT, with a dipole correction and Gaussian smearing of 0.2 eV, extrapolated to none. r²SCAN+rVV10 relaxed the slabs at a cutoff of 570 eV with a shifted 2×2 mesh, and their energies are single points with a Γ-centred 3×3 mesh. rev-vdW-DF2, vdW-DF2 and RPBE each relaxed the lowest structure and its references again, with no search of its own (so a looser form may be lower in it) and with the slab scaled to its own lattice, at 510 eV (570 for vdW-DF2). The free adsorbate is in a box, at Γ with 0.01 eV of smearing. The DFT code's cutoffs are the middle of a smooth edge, and its single points have its search for lower electronic states. The slab's runs have no spin."}, "known_errors": {"beyond DFT": "This sort of face and adsorbate is unchecked against measurements. Against 16 measured energies of NH₃ and small organic molecules on Cu, Ag, Au and Pt, RPA erred by 0.12 eV (18%) on average, and missed our marks for changes between like cases; r²SCAN+rVV10 erred by 0.22 eV (31%) in the same cases. In tests of convergence alone, a finer mesh or a higher response cutoff moved the RPA by 0.01 eV (1%) on average.", "the functionals": "Against 16 measured energies of NH₃ and small organic molecules on Cu, Ag, Au and Pt, r²SCAN+rVV10 failed our check. It missed them by 0.22 eV on average (31% of their mean), always binding too strongly, and changes between like cases by 0.22 eV (42%). The other methods' errors in the energies were 11% in rev-vdW-DF2, 34% in vdW-DF2 and 55% in RPBE (4 cases). Against the RPA on its own structures, on Cu, Ru, Mo and TiN, r²SCAN+rVV10 bound molecules more strongly by 0.42 eV on average (44%, in 38 cases), and atoms and radicals by 0.45 eV (12%, in 17). rev-vdW-DF2 did so by 21% and 13%. In 70 random cases, two searches that were at least as thorough as this one differed by over 0.05 eV in five (by up to 1.2 eV, or about 50%), and in a sixth only one of them found a minimum with the molecule whole. So a lower structure is missed in a few per cent or more. In 25 cases, 1.3 to 2 times the area moved the energy by 0.02 eV on average (1%), and 0.19 at most. On ten metallic faces two more held layers moved CO's and O's energies by 0.06 eV on average (2%), and by 0.13 at most."}, "adsorption_energy_eV": {"RPA": -0.62, "r²SCAN+rVV10": -0.78, "rev-vdW-DF2": -0.72, "vdW-DF2": -0.5, "RPBE": -0.4}, "agreement": "All the methods agree on the sign.", "structure": {"about": "In Å, from the slab's nearest atom, with z along the outward normal.", "cell_ang": [[11.281, 0.0, 0.0], [-5.641, 9.77, 0.0], [0.0, 0.0, 24.0]], "adsorbate": ["N 0.00 0.00 2.09", "H -0.84 0.45 2.45", "H 0.03 -0.95 2.45", "H 0.81 0.50 2.45"], "nearest_atoms_of_the_slab": ["Al 0.00 0.00 0.00", "Al 1.42 -2.45 -0.26", "Al -2.83 0.00 -0.26", "Al 1.41 2.46 -0.28", "Al 2.83 0.00 -0.26", "Al -1.41 2.46 -0.26", "Al -1.42 -2.45 -0.28", "Al 0.00 -4.89 -0.23", "Al 4.23 2.44 -0.23", "Al -4.24 2.45 -0.24"]}, "run_times": ["the RPA on PBEsol's orbitals, in the DFT code, 2 runs (64 to 68 atoms): 109 to 136 s each on one H200.", "the RPA on PBEsol's orbitals, for the free adsorbate, in the DFT code (4 atoms): 13 s on one H100."]}